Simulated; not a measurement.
{"formula": "TiSb2", "space_group": "I4/mcm", "property": "optical response and colour of a metal", "method": {"name": "r²SCAN", "program": "dft", "known_error": "In our tests on 21 metals, its reflectance near 633 nm missed the measured one by 4 percentage points in the median, but by 19 to 28 in copper, TiN and AuAl₂, and in an earlier test by 38 in VN."}, "notes": ["The spectrum is that of independent particles, without local fields or spin–orbit coupling. The free electrons' damping isn't calculated, but taken as 0.1 eV. The transitions between bands are smeared by 0.1 eV, and their lifetimes, which would smooth peaks and dips, are left out.", "A reflectance is a flat surface's at normal incidence, and the colour is that of its mirror reflection in daylight. They and ε are means over polarisations. The film is free-standing and has that mean ε, and the sunlight is AM1.5G. The sphere is far smaller than the wavelength, and a value for a range is a mean over photon energy. The dip is the lowest clear local minimum from 390 to 750 nm, and its place is only rough.", "The lowest plasmon is taken as the first energy at which ε₁ rises through zero with an ε₂ under 2, or under 5 if that zero is sharp. The strongest peak of energy loss can lie far higher. Over 8 eV ε₁ often grazes zero, so the plasmon can be many eV wide, and another zero could have counted. Its energy hasn't been tested against measurement."], "caution": "The crystal's structure or ground state is in some doubt; see the notes after the results.", "structure": {"cell": {"a": 6.694, "c": 5.805}, "sites": [["Ti", "4a", 0, 0, 0.25], ["Sb", "8h", 0.1517, 0.6517, 0]], "relaxed_in": "r²SCAN", "starting_structure": "a measured one from the Crystallography Open Database"}, "values": {"unscreened_plasma_energy_of_free_electrons_eV": 1.63, "polarisation_of_plasmon_and_onset": "none, as they are those of the mean ε", "lowest_plasmon_eV": 17.48, "interband_onset_eV": null, "reflectance_percent": {"450 nm": 55, "550 nm": 54, "633 nm": 58, "650 nm": 58}, "permittivity_at_633_nm": {"ε1": 13, "ε2": 34}, "dip_in_reflectance": {"wavelength_nm": 510, "reflectance_percent": 52}, "interband_ε2": {"0.5 eV": 36, "0.75 eV": 28, "1 eV": 24, "1.25 eV": 27, "1.5 eV": 27, "2 eV": 33, "3 eV": 28, "5 eV": 11}, "colour_CIELAB": {"L*": 79, "a*": 3, "b*": 0, "C*": 3}, "sunlight_absorbed_by_an_opaque_piece_percent": 45, "daylight_through_a_10_nm_film_percent": 16, "width_of_hyperbolic_range_eV": 0.0, "absorption_of_a_small_sphere_in_water_um2_per_um3": {"400 to 700 nm": 7.7, "700 to 1350 nm": 2.7}, "mean_interband_ε2_from_800_to_2500_nm": 28}, "ground_state": {"method": "r²SCAN", "program": "dft", "energy_above_hull_meV_per_atom": 0, "magnetic_order": "none"}, "notes_on_the_results": {"notes": ["The free electrons' plasma energy is 1.63 eV (1.6 across c and 1.7 along c). The mean ε₁ first rises through zero at 0.17 eV, but with an ε₂ of 77 that is too damped to count as a plasmon. The lowest zero that is sharp, or has little loss, is the plasmon at 17.48 eV.", "Up to 8 eV, the mean ε₂ of the transitions between bands has local peaks of 34 at 1.9 eV and 28 at 3.2 eV. It is already over 1 at 0.3 eV, the lowest energy that is looked at, so no onset is given. A clear window, in which it stays under 1 just above the plasmon, is looked for only where the plasmon lies under 5 eV.", "At 633 nm, depending on the polarisation, it reflects 55% across c and 64% along c, a contrast of 9 points.", "The absorption of a small sphere of it in water has no strong, clear peak between 0.5 and 5 eV, but rises to 42 μm² per μm³ by 5 eV. The sphere's plasmon needs ε₁ near −3.5 and a small ε₂.", "From 2.04 eV to 2.42 eV, ε₁ is negative for one polarisation and positive for another, and that is the widest of several such stretches. But to count as hyperbolic it has to be larger in size than ε₂ in both, and no such range is 0.05 eV wide. Within that stretch it comes nearest at 2.28 eV, where ε is 13 + 22i across c and −4.1 + 28i along c.", "The remaining notes are on the crystal's structure and ground state.", "Learned potentials relaxed some other structures of this formula and put them higher, and DFT didn't calculate them, so one may still be lower."]}, "run_times": {"this_property": ["r²SCAN single point with independent-particle optics (6 atoms, 8×8×8 k-mesh, 48 empty bands): 3.8 min on 4 vCPUs (AMD EPYC)."]}}